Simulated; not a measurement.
{"formula": "Mg6IrZn5", "space_group": "P2/m", "property": "Mössbauer parameters", "of": {"nucleus": "193Ir"}, "method": {"name": "r²SCAN", "program": "dft", "known_error": "These runs use's own PAW data, which differ from the ground state's."}, "notes": ["Spin–orbit coupling is left out, which can move the gradients at and beside Ir. In our tests it moved some heavy elements' by next to nothing, and Bi's in Bi₂Se₃ by over half."], "values": {"sites": {"Ir": {"isomer_shift_mm_per_s": -0.03, "quadrupole_splitting_mm_per_s": -1.13, "Vzz_1e21_V_per_m2": -7.04, "asymmetry": 0.5, "Vzz_axis": "towards a neighbouring Zn"}}}, "structure": {"cell": {"a": 4.785, "b": 6.018, "c": 7.242, "beta": 106.54}, "sites": [["Mg", "2i", 0, 0.2408, 0], ["Mg", "4o", 0.2656, 0.2437, 0.6747], ["Ir", "1d", 0.5, 0, 0], ["Zn", "1e", 0.5, 0.5, 0], ["Zn", "2m", 0.2608, 0, 0.329], ["Zn", "2n", 0.2506, 0.5, 0.3452]], "relaxed_in": "r²SCAN", "starting_structure": "a calculated one from the Alexandria database"}, "ground_state": {"method": "r²SCAN", "program": "dft", "energy_above_hull_meV_per_atom": 73, "magnetic_order": "none"}, "notes_on_the_results": {"notes": ["The parameters are for atoms at rest. Velocities are for the γ ray of 73 keV. The splitting has the sign of eQVzz, for the ground level's tabulated quadrupole moment Q of +751 mb (Stone, IAEA, INDC(NDS)-0833, 2021).", "By Löwdin's projections in the DFT code, Ir's d orbitals hold 8.76 electrons, and dxy + dx²−y² − (dxz + dyz)/2 − dz² is +0.05, with z along the axis of Vzz. These counts move charge from anions to cations, so they compare only between sites with like neighbours, and to about 0.03 electron. A positive imbalance makes Vzz more positive, but uneven p orbitals, which aren't counted, often outweigh it.", "The isomer shift is against Ir metal, from the density at the nucleus by a straight line that is fitted to the measured shifts of 7 sites. So few sites make the known error itself unsure, and five of them are complex ions, which we calculated in salts of our own choice."]}, "run_times": {"this_property": ["r²SCAN single point with electric field gradients (12 atoms, 924 k-points): 2.7 min on 4 vCPUs (Intel Xeon).", "r²SCAN single point with electric field gradients on a coarser k-mesh as a check (12 atoms, 440 k-points): 88 s on 4 vCPUs (Intel Xeon).", "r²SCAN single point (12 atoms, 432 k-points): 22 s on 16 vCPUs (AMD EPYC).", "Together these used 23 vCPU-minutes."]}}